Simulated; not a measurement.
{"film": "amorphous Ga₂O₃", "defect": "one H in an oxygen vacancy", "method": "Plane-wave PAW DFT in VASP 6.6.1, with the potentials In_d, Ga_d_GW, Zn, O and H, at 450 eV, in a periodic amorphous cell of about 72 metal atoms, made self-consistent at the one k-point (¼, ¼, ¼). Each run begins with a rough one in PBEsol, which in a charged cell gives a BRMIX warning, as it starts from neutral atoms. Every run is a single point at a structure that r²SCAN relaxed in our DFT code, in a cell that a learned potential had quenched. A defect's structure is a minimum from a search about one site. It needn't be the lowest there, nor its charge the stable one. The cell has one defect for about 100 O, and a uniform background cancels any charge. Its O are matched to the perfect film's by the least movement, which also names any vacant site, and a distance from the defect is from the nearest of that site and its H. r²SCAN and LAK are meta-GGAs, and HSE06 is a screened hybrid. A shift is a core electron's binding energy, as XPS sees it, less its element's mean in the perfect cell. An initial-state shift has no hole, and is that of the depth of r²SCAN's 1s level, for the metals too. A shift with the hole comes from the cost in total energy of taking an electron from one atom's O 1s, In 3d, Ga 2p or Zn 2p shell and out of the cell, while the valence electrons relax, without spin, and the atoms and the other core electrons are held. That cost less the 1s level's depth is set against its mean over eight O, or two atoms of that metal, drawn at random from the perfect cell, and the difference is added to the initial-state shift. A defect's cell is aligned with the perfect one on the levels of the half of the atoms that lie furthest from the defect. The atoms described are any hydroxyl's O, the nearest metal to any H on metal and, where electrons are trapped, the nearby metal or pair of metals whose spheres gain most s electrons in r²SCAN. Beside an H, those must also match the metals that hold the electrons in our DFT code. If that leaves no O or no metal, the most changed one is added, which is that within 4 Å whose 1s level the defect moves most, up or down. In, Ga and Zn count as bonded to O within 2.65, 2.35 and 2.5 Å, and to H within 2.45, 2.2 and 2.25, and H to O within 1.3.", "film's_making": "The film is modelled by 8 cubic, periodic and stoichiometric cells of 180 atoms, with no surface and no hydrogen of their own. A learned potential cooled each from a melt, at 10 K/ps from 1,900 to 700 K, at no pressure. r²SCAN relaxed the cells to zero pressure, though a cube keeps a shear stress of about 1 GPa, and aged them: it put a vacancy (neutral, and +2) or a proton at each O, or a hydride beside each metal atom, relaxed, undid that and relaxed again, and kept any form that was over 0.04 eV lower with no O–O or metal–metal bond. A wider search can still find lower ones. A sputtered or ALD film isn't made so, and its structure may differ.", "known_errors": "An initial-state shift can have the wrong sign beside a defect: in our first 450 or so defects, r²SCAN's hole added 0.4 to 1.0 eV at a hydroxyl, and took 0.3 to 1.0 eV from a metal with trapped electrons, 0.2 ± 0.1 from a hydride's metal and 0.1 ± 0.2 from an O beside a vacancy. Beside a charged defect that was alone, with no free carriers, the shifts would be roughly 0.2 eV higher for each positive charge and lower for each negative one, which can be 100% of them, and that isn't added. The few drawn atoms leave the zero of the shifts with a hole unsure by about 0.04 eV, or 8% of a shift of 0.5 eV. In five defects' cells, a cutoff of 600 eV or four k-points moved r²SCAN's shifts by at most 0.01 eV, or 2% of their mean size. Between gases, such shifts were within about 5% of those of PySCF with all electrons, though each metal had only two or three gases. No larger cell was tried, and no second code has repeated a film.", "lab_check": "Against hydroxyls' measured O 1s shifts in eight crystalline hydroxides and oxyhydroxides, r²SCAN's were 14% (0.16 eV) off on average, mostly too small, which passes our bar of 25%. LAK's and HSE06's were 12% off. In amorphous InGaZnO₄, ZnGa₂O₄ and ZnAl₂O₄, seven separations of O 1s from a metal's line, less the same in that metal's own oxide, were 92% (0.23 eV) off in r²SCAN, which misses that bar, though the sources themselves scatter by 0.1 to 0.3 eV. The shifts of metal–metal bonds in GaSe and InSe had the right sign and were 33% too small, but are too few for a test. No shift at a vacancy or a hydride was checked.", "series": "XPS shifts: single H atoms in oxygen vacancies in amorphous Ga₂O₃", "cell": {"name": "cell 5, site 136", "atoms_with_no_defect": "Ga72 O108", "side_Å": 12.87, "film's_density_g/cm³": 5.26}, "charge": "+1", "hydrogen_is": "H on metal", "metals_about_the_vacant_site_in_the_perfect_film": "Ga3", "atoms_within_4_Å_of_the_defect_or_described_below,_by_their_numbers_in_this_cell,_xyz_in_Å": "the vacant site: -0.44 -0.32 -0.16; H 179: 0.00 0.00 0.00; Ga 60: 0.25 1.62 -0.31; Ga 36: 0.76 -1.49 -0.43; O 150: -0.98 -1.89 -1.21; Ga 58: -2.49 -1.24 -0.44; O 103: 1.10 1.81 1.44; O 144: 2.33 -0.91 0.54; O 170: -1.45 2.25 0.01; O 156: -2.94 -0.14 0.99; O 74: -0.56 1.31 -2.45; O 100: 1.61 -1.07 -2.07; O 122: 1.81 1.94 -1.29; Ga 33: 2.43 0.55 1.69; O 172: 0.57 -3.31 0.02; Ga 45: -2.75 1.63 1.18; O 84: -3.20 -0.50 -1.98; Ga 16: -1.92 0.27 -3.10; Ga 26: 2.52 0.49 -2.20; O 104: -3.13 -2.54 0.70; O 177: -0.11 -1.86 3.22; Ga 55: -0.62 -3.81 -1.44", "atoms": [{"line": "O 1s of atom 172", "is": "the most changed O within 4 Å", "neighbours_(and_how_many_O_each_metal_has)": "Ga at 1.83 Å (5 O), Ga at 1.89 Å (4 O), Ga at 1.94 Å (5 O)", "from_the_defect_Å": 3.16, "in_the_perfect_film": "Ga at 1.84 Å (4 O), Ga at 1.88 Å (5 O), Ga at 1.89 Å (4 O)", "moved_from_there_Å": 0.11, "initial-state_shift_in_r²SCAN_eV": -0.28, "of_which_the_change_from_the_perfect_film_eV": -0.77, "shift_with_the_hole_eV": {"r²SCAN": -0.3, "LAK": -0.29, "HSE06": -0.31}}, {"line": "Ga 2p of atom 60", "is": "the nearest metal to an H on metal", "neighbours": "O at 1.84, 1.87, 1.95 and 2.31 Å; H at 1.67 Å; nearest metal Ga at 3.15 Å", "from_the_defect_Å": 1.67, "in_the_perfect_film": "O at 1.83, 1.91, 1.92, 2.03 and 2.16 Å; nearest metal Ga at 3.13 Å", "moved_from_there_Å": 0.23, "initial-state_shift_in_r²SCAN_eV": 0.41, "of_which_the_change_from_the_perfect_film_eV": 0.15, "shift_with_the_hole_eV": {"r²SCAN": 0.2, "LAK": 0.22, "HSE06": 0.21}}], "other_atoms_within_4_Å": {"columns": "the atom (and its neighbours), its distance from the defect in Å, its initial-state shift in r²SCAN, and the change in that from the perfect film, in eV", "rows": ["Ga 36 (4 O and 1 H, was 4 O) 1.70 0.13 -0.13", "O 150 (Ga3) 1.96 -0.24 -0.01", "Ga 58 (4 O, was 5 O) 2.27 0.17 0.14", "O 103 (Ga3) 2.56 -0.19 -0.04", "O 144 (Ga3) 2.56 0.09 -0.28", "O 170 (Ga3) 2.67 0.09 0.17", "O 156 (Ga3) 2.76 0.31 0.52", "O 74 (Ga3) 2.82 -0.25 -0.12", "O 100 (Ga3) 2.83 0.05 -0.29", "O 122 (Ga3) 2.95 0.37 -0.02", "Ga 33 (4 O) 3.01 0.32 -0.10", "Ga 45 (4 O) 3.31 -0.03 0.21", "O 84 (Ga3) 3.31 0.43 0.17", "Ga 16 (4 O) 3.34 0.05 0.04", "Ga 26 (4 O) 3.38 0.21 -0.17", "O 104 (Ga3) 3.59 0.14 0.13", "O 177 (Ga2) 3.71 -1.00 0.09", "Ga 55 (5 O, was 4 O) 3.72 0.14 -0.01"]}, "initial-state_shifts_in_r²SCAN_of_the_cell's_107_O": {"mean_change_from_the_perfect_film_of_the_12_within_4_Å_eV": -0.04, "greatest_eV": {"here": 1.35, "at_the_same_sites_in_the_perfect_film": 1.3}, "number_over_+0.8_eV": {"here": 1, "at_the_same_sites_in_the_perfect_film": 1}}, "rough_addition_to_the_shifts_beside_the_defect_if_it_were_alone,_with_no_background_or_free_carriers,_as_a_point_charge_in_the_film's_calculated_static_permittivity_eV": 0.23, "mean_seconds_for_one_hole_on_16_vCPUs,_with_the_last_two_starting_from_r²SCAN's_orbitals": {"the start in PBEsol": 274, "r²SCAN": 349, "LAK": 344, "HSE06": 2737}, "run_times": ["r²SCAN ground state, with core levels and field gradients, in VASP, 2 runs (180 atoms): 679 to 764 s each on 16 vCPUs (AMD EPYC).", "single points with a core hole in r²SCAN, then LAK, then HSE06, in VASP, 2 runs (180 atoms): 3,343 to 4,066 s each on 16 vCPUs (AMD EPYC).", "LAK ground state, with core levels and field gradients, in VASP (180 atoms): 679 s on 16 vCPUs (AMD EPYC).", "HSE06 ground state, with core levels and field gradients, in VASP (180 atoms): 3,218 s on 16 vCPUs (Intel Xeon)."]}